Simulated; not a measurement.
{"formula": "NaGeS2", "space_group": "P2/m", "property": "band gap", "method": {"name": "HSE06, without phonons or spin–orbit coupling, but for the values that name the coupling", "program": "dft", "known_error": "In our tests on 150 semiconductors to which it gave 1 to 4 eV, HSE06 missed the measured gap by 0.3 eV on average, and was up to about 1 eV too narrow in ionic ones."}, "notes": ["Coordinates of k are in the reciprocal axes of the conventional cell."], "values": {"band_gap_eV": 2.02, "gap_type": "direct", "valence_top_at": "zone-boundary point k = (0, 0, 0.5)", "conduction_bottom_at": "zone-boundary point k = (0, 0, 0.5)", "least_direct_gap_eV": 2.02, "band_gap_with_spin_orbit_eV": 2.02}, "structure": {"cell": {"a": 6.79, "b": 3.621, "c": 8.381, "beta": 111.91}, "sites": [["Na", "1a", 0, 0, 0], ["Na", "1g", 0.5, 0, 0.5], ["Ge", "2n", 0.0462, 0.5, 0.6549], ["S", "2m", 0.2689, 0, 0.7606], ["S", "2n", 0.2183, 0.5, 0.2632]], "relaxed_in": "r²SCAN", "starting_structure": "a calculated one from the Alexandria database"}, "ground_state": {"method": "r²SCAN", "program": "dft", "energy_above_hull_meV_per_atom": 15, "band_gap_eV": 1.38, "magnetic_order": "none"}, "notes_on_the_results": {"notes": ["The valence bands are as high at Γ, to within 0.01 eV.", "Spin–orbit coupling doesn't change the gap in r²SCAN on this structure, and so is taken not to change HSE06's.", "The remaining notes are on the crystal's structure and ground state.", "Another structure of this formula, one built by analogy with a form of LiGeSe₂, in space group P-1, lies 13 meV per atom below the crystal."]}, "run_times": {"this_property": ["HSE06 single point with band energies (8 atoms, 96 k-points, bands at 2 k-points): 17 s on 16 vCPUs (AMD EPYC).", "r²SCAN+SOC single point with band energies (8 atoms, 50 k-points, with a search for the band edges over many further k-points): 6 s on 16 vCPUs (AMD EPYC).", "Together these used 6.1 vCPU-minutes.", "Of these, the runs added for a study of the band edges with spin–orbit coupling (methods run: r²SCAN+SOC) used 96 vCPU-seconds.", "A calculation may also rest on runs that weren't added for it."]}}